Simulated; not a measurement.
{"formula": "AgSn2SeS3", "space_group": "R-3m", "property": "plasma frequency and Fermi velocity", "method": {"name": "r²SCAN+rVV10", "program": "The DFT code and BoltzTraP2 26.3.1", "known_error": "In our tests on 28 metals, its plasma frequencies missed the measured ones by 13% in the median and were mostly too high, most of all in the magnets Fe and FeSn, at 1.7 and 2.6 times the measured."}, "notes": ["BoltzTraP2 interpolated the bands from 85 irreducible k-points. The sums over the Fermi surface are at 300 K, without spin–orbit coupling. The plasma frequency is Drude's, unscreened. All electrons are taken to have one mean free path λ, which isn't calculated. Correlations that make electrons heavier are left out."], "structure": {"cell": {"a": 7.787, "c": 19.025}, "sites": [["Ag", "6c", 0, 0, 0.3943], ["Sn", "3a", 0, 0, 0], ["Sn", "9d", 0.5, 0, 0.5], ["Se", "6c", 0, 0, 0.2509], ["S", "18h", 0.1564, 0.8436, 0.0916]], "relaxed_in": "r²SCAN+rVV10", "starting_structure": "a calculated one from the Alexandria database"}, "values": {"plasma_frequency_eV": 2.59, "rms_fermi_velocity_1e5_m_per_s": 3.79, "resistivity_times_mean_free_path_1e-16_ohm_m2": 29.3, "lowest_plasma_frequency_eV": 2.56, "highest_plasma_frequency_eV": 2.6, "resistivity_times_mean_free_path_along_best_axis_1e-16_ohm_m2": 28.6, "resistivity_times_mean_free_path_along_worst_axis_1e-16_ohm_m2": 29.6}, "ground_state": {"method": "r²SCAN+rVV10", "program": "dft", "energy_above_hull_meV_per_atom": 54, "magnetic_order": "none"}, "notes_on_the_results": {"notes": ["The plasma frequency is 2.60 eV in the ab plane and 2.56 along c, with a root mean square of 2.59. On their own k-mesh, these sums have 0.42 states per eV and atom at the Fermi level.", "The resistivity times λ is 29.6 × 10⁻¹⁶ Ω m² in the ab plane and 28.6 along c, with a harmonic mean of 29.3."]}, "run_times": {"this_property": ["r²SCAN+rVV10 single point with band energies, 3 runs (14 atoms, 5×5×5 k-mesh): from 10 s (bands at 32 k-points) to 28 s (bands at 320 k-points) on 16 vCPUs (AMD EPYC), summing to 50 s.", "BoltzTraP2, band interpolation and Boltzmann transport, 2 runs (14 atoms, 4 bands): 2 s (32 irreducible k-points) and 2 s (85 irreducible k-points) on 4 vCPUs (Intel Xeon).", "Together these used 14 vCPU-minutes."]}}